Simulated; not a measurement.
{"material": "amorphous SiO₂/largely crystalline HfO₂ with an oxide layer of 75% Ta and 25% Sr", "family": "dipole layers between amorphous silica and largely crystalline hafnia", "design": {"dopant": "Ta", "codopant": "Sr", "share": 25}, "added_cations_1e14_per_cm2": {"Sr": 1.81, "Ta": 5.44}, "method": "Learned potentials made this structure. NEP89 quenched the two films, and PET-MAD relaxed them, and then, with every mass set to 25 u, melted the middle of the stack at 5000 K, held it at 3200 K for 4.5 ps, cooled it to 1400 K in 9 ps and then to 100 K, and relaxed it. r²SCAN at 500 eV (PAW, Γ point, dipole correction) then relaxed it for up to 12 steps, towards 0.12 eV/Å. Atoms tagged 0 stayed where the potentials put them, and those tagged 2 moved as one body. The undoped stacks' and crystalline oxides' values were calculated beforehand in the DFT code, with the same PAW files. A threshold shift is the vacuum step of a blank, which is the same stack with a layer of HfO₂, less this stack's.", "check_against_measurements": "This method missed its check: for six elements, differences between mean shifts were 0.32 V off, where 0.25 was allowed and predicting no change gives 0.44. That supports a large change's direction, and not its size. The other quantities are unchecked. Measured with Sr alone, in other stacks: the most negative of five caps of unknown dose (Kirsch et al., Applied Physics Letters, 2008), whose shifts were 0.25 to 0.6 V in size (Sivasubramani et al., VLSI Symposium 2007).", "limits": "There is no silicon channel, gate metal or fixed charge, and the layer was put at the interface by hand. The potentials have no explicit long-range electrostatics. PET-MAD's energies favour large dipoles more than r²SCAN's do, so it probably exaggerates differences between layers. The slab's free faces can set its gap. The melt's height is fixed by an assumed volume for each oxide, which the added thickness mostly repeats.", "note": "This is one small glass. Its step scatters from glass to glass by 0.6 to 1.2 V, depending on the layer, so only the mean of many is a prediction. A state's shares are as the DFT code divides it among the atoms, and another division would give other shares.", "zero_of_the_shifts": "The blank only adds HfO₂ to HfO₂, which should shift nothing, yet its vacuum step lies 0.26 ± 0.05 V from that of the stack with no layer, for an unknown cause. So the zero of these shifts is unsure by about that much, and those from the blank were mostly more negative than the measured ones.", "threshold_shift_of_all_cells_V": {"mean": -0.465, "standard_error": 0.065, "cells": 127, "mean_from_the_stack_with_no_layer": -0.205}, "r2SCAN": {"vacuum_step_hafnia_less_silica_eV": -1.321, "slab_gap_eV": 4.177, "highest_filled_state_shares": {"O": 0.96, "Si": 0.01, "Hf": 0.0, "Ta": 0.03, "Sr": 0.0}, "lowest_empty_state_shares": {"O": 0.36, "Si": 0.02, "Hf": 0.06, "Ta": 0.57, "Sr": 0.0}, "threshold_shift_V": 0.305, "largest_force_left_eV_per_angstrom": 0.079, "dopants": {"Sr": {"effective_coordination_number": 5.63, "oxygen_bond_angstrom": 2.53, "share_of_its_oxygens_on_Si": 0.36, "share_of_its_oxygens_on_Hf": 0.36}, "Ta": {"effective_coordination_number": 4.74, "oxygen_bond_angstrom": 1.917, "share_of_its_oxygens_on_Si": 0.29, "share_of_its_oxygens_on_Hf": 0.38}}, "Si_O_Si_bridges": 44, "oxygens_on_one_Si": 8, "O_O_bonds": 0}, "structure_from_the_learned_potentials": {"cell_angstrom": [10.5, 10.5, 30.0], "elements": "O Si O O O Si Si Si Si O O Si O O O O Si O O O O O O Si O Si O O O O O Si O O O O Si O O Si O O Si O Si Si O O O Si Si Si Si O Si Si O Si O O O Si Si O O O O O O O O O O Hf O O O Hf Hf Hf O O O Hf O O O O Hf Hf Hf Hf O Hf Hf O O O O O Hf Hf O O O Hf Hf Hf O O O O O O O Hf O O O O O O O Hf O O Hf Hf Hf O O Hf O O O O Hf O O O O O O Hf O O O Ta Ta Sr O O O Ta O O Sr Ta O Ta O O O O O O O O Ta", "tags": "1001110111111100000110001101011101111010101110000101000111010000011100012222111221212111111121221122212122212222111211122112121221112211221122121111111111111111111111111", "positions_angstrom": [[4.487, 9.094, 12.438], [4.524, 10.298, 6.086], [1.972, 4.996, 6.632], [3.215, 0.024, 10.054], [1.324, 4.051, 10.405], [2.28, 0.436, 13.982], [3.104, 3.962, 7.202], [7.785, 8.386, 13.353], [5.589, 8.502, 11.404], [0.714, 8.215, 10.912], [9.961, 3.561, 12.356], [3.611, 8.355, 13.575], [1.198, 1.568, 11.227], [7.22, 2.229, 9.677], [4.598, 0.019, 7.724], [3.506, 0.895, 5.423], [0.924, 6.164, 7.097], [7.426, 4.479, 6.479], [9.435, 8.549, 8.796], [9.675, 2.433, 10.116], [7.035, 8.91, 12.015], [1.912, 10.171, 7.028], [0.801, 6.593, 8.666], [9.848, 1.529, 6.43], [7.246, 6.884, 13.686], [8.301, 3.466, 12.381], [3.828, 8.836, 5.862], [9.382, 8.315, 13.026], [4.62, 3.964, 6.535], [9.119, 3.478, 17.204], [3.653, 5.063, 11.158], [10.364, 7.507, 9.656], [3.237, 8.404, 8.38], [3.501, 2.549, 10.485], [7.774, 3.829, 13.861], [3.312, 6.835, 13.036], [2.787, 1.215, 11.087], [7.57, 10.186, 7.679], [8.082, 1.837, 12.118], [2.565, 8.672, 6.906], [0.598, 6.38, 13.011], [9.697, 3.078, 6.837], [8.391, 1.538, 10.538], [5.415, 6.898, 11.417], [4.435, 5.894, 12.25], [2.15, 1.126, 6.306], [9.974, 0.565, 7.743], [9.91, 5.659, 6.713], [6.497, 2.114, 7.066], [2.948, 4.047, 10.171], [7.138, 0.727, 6.496], [10.314, 7.365, 12.041], [8.919, 4.444, 7.185], [8.658, 4.427, 8.804], [4.135, 9.626, 9.009], [7.366, 3.863, 9.619], [5.378, 9.086, 9.907], [0.36, 2.951, 11.087], [6.092, 4.233, 8.681], [4.391, 8.211, 14.969], [2.488, 2.455, 7.202], [8.942, 10.105, 8.562], [6.124, 3.7, 7.138], [1.508, 7.546, 6.423], [8.492, 1.073, 5.651], [7.542, 4.296, 11.19], [8.638, 0.031, 10.096], [9.461, 6.669, 10.781], [3.309, 4.565, 8.667], [6.03, 0.002, 5.55], [0.724, 1.404, 5.573], [3.09, 0.909, 12.653], [3.71, 2.701, 22.759], [5.46, 3.818, 23.04], [0.213, 5.228, 22.559], [5.454, 5.189, 24.509], [5.36, 6.6, 20.69], [7.228, 0.307, 20.408], [7.231, 5.535, 20.497], [7.213, 1.235, 24.15], [7.211, 10.478, 22.568], [8.994, 1.318, 20.677], [1.959, 10.439, 24.522], [5.659, 3.012, 19.092], [7.208, 7.952, 22.751], [5.469, 4.104, 20.89], [1.961, 9.318, 20.865], [5.659, 0.09, 16.769], [2.121, 8.164, 19.018], [3.698, 0.182, 20.497], [0.165, 5.426, 20.404], [1.913, 2.765, 19.332], [3.698, 5.229, 22.559], [9.015, 2.808, 19.096], [8.964, 3.817, 23.043], [8.957, 5.191, 24.51], [0.292, 9.117, 18.892], [5.311, 1.401, 20.358], [8.966, 10.439, 24.52], [5.461, 10.44, 24.523], [5.458, 9.07, 23.05], [3.709, 5.393, 20.39], [3.707, 10.477, 22.566], [10.092, 6.365, 18.453], [0.213, 2.702, 22.761], [3.704, 6.48, 24.144], [1.961, 3.819, 23.047], [0.19, 0.143, 20.405], [0.212, 10.479, 22.562], [0.206, 7.953, 22.754], [5.464, 2.382, 24.57], [1.953, 7.632, 24.574], [9.014, 4.065, 20.822], [7.229, 9.485, 18.831], [5.542, 9.391, 20.914], [3.712, 1.232, 24.15], [2.434, 8.182, 17.007], [9.048, 6.637, 20.739], [2.9, 5.884, 15.616], [1.963, 2.381, 24.577], [5.458, 7.629, 24.572], [3.911, 6.707, 18.574], [8.553, 0.394, 16.515], [7.205, 6.482, 24.139], [2.006, 1.352, 20.745], [7.203, 5.228, 22.555], [5.536, 8.062, 19.243], [8.958, 9.07, 23.046], [0.212, 1.23, 24.15], [0.243, 1.543, 18.881], [1.911, 6.558, 20.237], [8.928, 8.023, 19.147], [7.214, 2.703, 22.756], [8.954, 7.632, 24.571], [5.647, 8.104, 17.186], [1.953, 4.092, 20.949], [1.956, 9.07, 23.047], [3.706, 7.952, 22.76], [5.471, 5.735, 15.956], [3.21, 1.267, 18.384], [1.957, 5.19, 24.521], [8.962, 2.382, 24.577], [8.949, 9.33, 20.82], [0.206, 6.484, 24.144], [7.276, 1.72, 18.89], [5.125, 2.78, 17.046], [3.674, 3.877, 19.039], [9.808, 5.318, 16.779], [4.06, 7.112, 16.526], [9.562, 2.209, 15.158], [7.217, 4.24, 18.977], [0.195, 6.607, 15.727], [2.16, 4.006, 13.48], [7.381, 9.531, 16.616], [3.28, 0.942, 15.212], [0.454, 4.19, 15.596], [0.284, 8.985, 15.8], [1.507, 5.346, 14.415], [5.312, 5.051, 13.301], [4.246, 1.212, 16.789], [0.792, 0.72, 14.444], [7.479, 9.225, 14.692], [8.166, 5.553, 15.921], [7.22, 6.931, 19.046], [8.689, 8.258, 17.08], [0.42, 4.07, 18.916], [2.295, 9.253, 13.898], [3.799, 9.279, 19.076], [6.708, 5.39, 14.642]]}, "structure_after_r2SCAN": {"cell_angstrom": [10.5, 10.5, 30.0], "elements": "O Si O O O Si Si Si Si O O Si O O O O Si O O O O O O Si O Si O O O O O Si O O O O Si O O Si O O Si O Si Si O O O Si Si Si Si O Si Si O Si O O O Si Si O O O O O O O O O O Hf O O O Hf Hf Hf O O O Hf O O O O Hf Hf Hf Hf O Hf Hf O O O O O Hf Hf O O O Hf Hf Hf O O O O O O O Hf O O O O O O O Hf O O Hf Hf Hf O O Hf O O O O Hf O O O O O O Hf O O O Ta Ta Sr O O O Ta O O Sr Ta O Ta O O O O O O O O Ta", "tags": "1001110111111100000110001101011101111010101110000101000111010000011100012222111221212111111121221122212122212222111211122112121221112211221122121111111111111111111111111", "positions_angstrom": [[4.752, 9.154, 12.293], [4.524, 10.298, 6.086], [1.972, 4.996, 6.632], [3.234, 0.014, 10.039], [1.479, 4.105, 10.485], [2.725, 0.537, 13.939], [3.104, 3.962, 7.202], [8.056, 8.463, 13.197], [5.828, 8.53, 11.261], [0.849, 8.287, 10.79], [10.084, 3.583, 12.341], [3.968, 8.42, 13.48], [1.343, 1.614, 11.289], [7.328, 2.237, 9.656], [4.598, 0.019, 7.724], [3.506, 0.895, 5.423], [0.924, 6.164, 7.097], [7.426, 4.479, 6.479], [9.435, 8.549, 8.796], [9.83, 2.453, 10.09], [7.29, 8.931, 11.84], [1.912, 10.171, 7.028], [0.801, 6.593, 8.666], [9.848, 1.529, 6.43], [7.562, 6.952, 13.53], [8.42, 3.471, 12.348], [3.828, 8.836, 5.862], [9.664, 8.431, 12.941], [4.62, 3.964, 6.535], [9.707, 3.676, 17.013], [3.953, 5.041, 11.103], [10.411, 7.546, 9.633], [3.237, 8.404, 8.38], [3.619, 2.554, 10.382], [7.955, 3.821, 13.845], [3.57, 6.904, 12.94], [2.916, 1.252, 11.038], [7.57, 10.186, 7.679], [8.222, 1.854, 12.082], [2.565, 8.672, 6.906], [0.91, 6.453, 12.87], [9.697, 3.078, 6.837], [8.528, 1.575, 10.503], [5.653, 6.927, 11.304], [4.711, 5.927, 12.176], [2.15, 1.126, 6.306], [9.974, 0.565, 7.743], [9.91, 5.659, 6.713], [6.497, 2.114, 7.066], [3.089, 4.075, 10.188], [7.138, 0.727, 6.496], [10.549, 7.438, 11.98], [8.919, 4.444, 7.185], [8.658, 4.427, 8.804], [4.135, 9.626, 9.009], [7.376, 3.87, 9.615], [5.464, 9.1, 9.792], [0.496, 2.982, 11.084], [6.092, 4.233, 8.681], [4.901, 8.22, 14.762], [2.488, 2.455, 7.202], [8.942, 10.105, 8.562], [6.124, 3.7, 7.138], [1.508, 7.546, 6.423], [8.492, 1.073, 5.651], [7.607, 4.292, 11.186], [8.722, 0.058, 10.092], [9.597, 6.713, 10.814], [3.309, 4.565, 8.667], [6.03, 0.002, 5.55], [0.724, 1.404, 5.573], [3.404, 0.984, 12.548], [4.358, 2.898, 22.527], [6.109, 4.014, 22.808], [0.862, 5.425, 22.326], [6.102, 5.385, 24.277], [5.984, 6.791, 20.486], [7.859, 0.497, 20.178], [7.852, 5.721, 20.274], [7.861, 1.432, 23.918], [7.859, 10.675, 22.336], [9.639, 1.509, 20.452], [2.608, 10.635, 24.29], [6.308, 3.202, 18.844], [7.856, 8.149, 22.519], [6.112, 4.292, 20.651], [2.587, 9.518, 20.64], [6.228, 0.269, 16.673], [2.74, 8.348, 18.85], [4.34, 0.387, 20.27], [0.786, 5.613, 20.182], [2.556, 2.959, 19.116], [4.347, 5.425, 22.326], [9.664, 2.996, 18.893], [9.612, 4.013, 22.811], [9.605, 5.388, 24.278], [0.9, 9.293, 18.655], [5.95, 1.596, 20.121], [9.614, 10.636, 24.288], [6.109, 10.636, 24.291], [6.106, 9.266, 22.818], [4.338, 5.571, 20.173], [4.356, 10.674, 22.334], [10.657, 6.516, 18.244], [0.861, 2.898, 22.529], [4.352, 6.676, 23.912], [2.609, 4.016, 22.815], [0.822, 0.333, 20.171], [0.86, 10.676, 22.33], [0.855, 8.15, 22.522], [6.112, 2.578, 24.338], [2.601, 7.829, 24.341], [9.646, 4.257, 20.604], [7.833, 9.66, 18.612], [6.182, 9.592, 20.689], [4.36, 1.429, 23.918], [3.007, 8.335, 16.848], [9.679, 6.838, 20.531], [3.413, 5.999, 15.495], [2.612, 2.578, 24.345], [6.107, 7.826, 24.34], [4.49, 6.886, 18.423], [9.102, 0.482, 16.22], [7.854, 6.679, 23.907], [2.641, 1.544, 20.523], [7.852, 5.424, 22.322], [6.148, 8.247, 19.04], [9.607, 9.266, 22.814], [0.861, 1.427, 23.918], [0.887, 1.714, 18.644], [2.516, 6.743, 20.055], [9.533, 8.2, 18.939], [7.863, 2.899, 22.524], [9.602, 7.828, 24.339], [6.199, 8.254, 16.98], [2.603, 4.277, 20.723], [2.605, 9.266, 22.815], [4.354, 8.149, 22.528], [5.968, 5.788, 15.974], [3.855, 1.465, 18.182], [2.606, 5.386, 24.288], [9.61, 2.579, 24.345], [9.578, 9.529, 20.588], [0.855, 6.68, 23.912], [7.924, 1.908, 18.668], [5.769, 2.968, 16.803], [4.314, 4.064, 18.812], [10.304, 5.53, 16.538], [4.586, 7.221, 16.382], [10.032, 2.386, 14.978], [7.851, 4.437, 18.75], [0.754, 6.814, 15.539], [2.578, 4.156, 13.317], [7.894, 9.651, 16.409], [3.814, 1.059, 15.058], [0.94, 4.39, 15.384], [0.809, 9.22, 15.8], [2.008, 5.545, 14.234], [5.592, 5.173, 13.284], [4.848, 1.412, 16.579], [1.266, 0.859, 14.447], [7.739, 9.343, 14.504], [8.67, 5.718, 15.652], [7.83, 7.122, 18.845], [9.219, 8.381, 16.863], [1.054, 4.236, 18.72], [2.71, 9.35, 13.902], [4.416, 9.467, 18.867], [7.072, 5.476, 14.55]]}, "run_times": ["melt and quench of 2 cells with the learned potential PET-MAD, 64 runs (169 atoms): 2,132 to 3,980 s each on 4 vCPUs (AMD EPYC, Intel Xeon).", "r²SCAN relaxation, 128 runs (169 atoms): 130 to 752 s each on 16 vCPUs (AMD EPYC, Intel Xeon).", "HSE06 single point, 4 runs (169 atoms): 419 to 652 s each on 16 vCPUs (AMD EPYC)."]}